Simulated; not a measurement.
{"formula": "CuC2N3", "space_group": "Cmcm", "property": "point defect", "of": {"defect": "Ag on Cu's site"}, "method": {"name": "HSE06 supercell at one k-point, with the atoms held where r²SCAN+rVV10 left them after a search in PBEsol, and corrected for its size", "program": "VASP 6.6.1, with our DFT code for the band gap and the permittivities, and pydefect 0.10.1 for the correction", "known_error": "This sort of defect wasn't checked systematically, but donors' levels deeper than 0.1 eV were 0.3 eV from measured ones on average, and anion vacancies' 0.5 eV."}, "notes": ["Charges from +2 to −2 were calculated, in a supercell of 108 atoms whose images lie 10.1 Å apart. There, at one mean-value k-point, away from Γ, VASP relaxed 13 defect structures with PBEsol, and then, with r²SCAN+rVV10, the best at each charge that the defect held. A relaxation stops, often at its first step in the second functional, once it is predicted to gain under 4 meV more in the first or 8 meV in the second, and that gain is counted. One that runs out of steps may have up to 50 meV left. The size correction (after Kumagai and Oba) uses a static permittivity of 4.1 to 8.4 by axis.", "VASP then ran HSE06 on one of the defect's structures and on the perfect cell, with the atoms held. Those are the states that were stable in r²SCAN or might become so, with any other spin that lay lowest in PBEsol but that neither of the two could hold, and the hybrid hasn't tested any other charge. The valence-band top is the perfect cell's highest level, moved by r²SCAN's step from its k-point to the true top, and the gap of 3.4 eV is HSE06's by our DFT code.", "Where Ag has a partly filled d or f shell, its levels are less sure, since its structures and spins come from semilocal functionals, and a hybrid too can misplace such a shell.", "An electron that might trap itself beside it wasn't sought. Only the nearest neighbours are listed, so longer bonds may be left out.", "The remaining notes are on the crystal's structure and ground state.", "The gap in r²SCAN+rVV10 is typically 20 to 30% too narrow, by our tests."], "caution": "Some of these results are doubtful; see the notes after them.", "structure": {"cell": {"a": 3.37, "b": 5.791, "c": 15.611}, "sites": [["Cu", "4a", 0, 0, 0], ["C", "8f", 0, 0.1842, 0.1767], ["N", "4c", 0, 0.2846, 0.25], ["N", "8f", 0, 0.1197, 0.1059]], "relaxed_in": "r²SCAN+rVV10", "starting_structure": "a calculated one from the Materials Cloud three-dimensional crystals database, as copied in the data set Massive Atomic Diversity"}, "values": {"host_band_gap_eV": 3.4, "stable_charges": [0], "transition_levels": []}, "ground_state": {"method": "r²SCAN+rVV10", "program": "our DFT code", "energy_above_hull_meV_per_atom": 346, "magnetic_order": "none"}, "notes_on_the_results": {"notes": ["The defect is neutral at every Fermi level, with no level found in the gap. No positive state was found to be stable in the gap. No negative state was found to be stable in the gap.", "Counting from the valence-band top, the study from r²SCAN+rVV10's energies, in the same gap, has no level in the gap.", "At a charge of 0, it has 2 N at 2.01 Å, where Cu had 2 N at 1.79 Å.", "HSE06 often makes so wide a gap too narrow, by a few tenths of an eV or, in the widest, by over 2 eV, so levels may lie further from one edge or both than is given, and one just inside the true gap may be missed."]}, "run_times": {"this_property": ["Our DFT code, r²SCAN single point, 2 runs (12 atoms): 7 s (288 k-points) and 9 s (60 k-points) on 4 vCPUs.", "Our DFT code, r²SCAN single point with band energies, 3 runs (12 atoms): from 5 s (60 k-points, bands at 12 k-points) to 13 s (60 k-points, bands at 106 k-points) on 4 vCPUs (Intel Xeon 6975P-C), summing to 28 s.", "Our DFT code, HSE06 single point with band energies (12 atoms, 60 k-points, bands at 2 k-points): 10 min on 16 vCPUs (AMD EPYC).", "Our DFT code, r²SCAN DFPT Γ-point phonons, permittivity and Born charges with their ground state (12 atoms, 128 k-points, further k-points of its own for the field's response): 2.3 min on 4 vCPUs (Intel Xeon Platinum 8488C).", "pydefect, finite-size charge corrections, 12 runs: 2 to 4 s each on 4 vCPUs, summing to 36 s.", "Its runs, timed or not, include those on the perfect crystal, and the semilocal search for the defect's structures."]}}